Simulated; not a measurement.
{"formula": "Ba6InGe2", "space_group": "Immm", "property": "Bader charges", "method": {"name": "r²SCAN, with Bader's analysis of the density", "program": "our DFT code", "known_error": "In our tests on over 100 crystals, our DFT code's and VASP's mean charges of an element differed by 0.01 e in the median, and by about 0.3 e at most, in perchlorates, where our DFT code's match a calculation with all the electrons."}, "notes": ["Sites are numbered by element in the order of the structure's list, and are given only where an element's atoms differ by 0.05 e or more.", "A Bader charge is not an oxidation state: in a salt it's usually smaller, and in an alloy it also counts how the atoms share the space.", "Our own script averages the atoms' charges, and gives any maximum of the density on a bond between two like atoms of a non-metal or metalloid to those atoms.", "Electrons between the atoms, as in an electride, count as an atom's unless the density has a maximum there."], "caution": "The crystal's structure or ground state is in some doubt; see the notes after the results.", "structure": {"cell": {"a": 11.118, "b": 11.759, "c": 11.896}, "sites": [["Ba", "8l", 0, 0.1891, 0.243], ["Ba", "8m", 0.3254, 0, 0.3389], ["Ba", "8n", 0.2812, 0.1729, 0], ["In", "2a", 0, 0, 0], ["In", "2c", 0.5, 0.5, 0], ["Ge", "4g", 0, 0.3211, 0], ["Ge", "4j", 0.5, 0, 0.1091]], "relaxed_in": "r²SCAN", "starting_structure": "a calculated one from the Alexandria database"}, "values": {"mean_charges_e": {"Ba": 0.97, "In": -1.89, "Ge": -1.76}, "charges_of_unlike_sites_e": {"Ba1": 0.88, "Ba2": 0.99, "Ba3": 1.03, "In1": -1.69, "In2": -2.09, "Ge1": -1.89, "Ge2": -1.64}, "mean_basin_volumes_Å3": {"Ba": 37.6, "In": 66.6, "Ge": 43.4}, "electrons_outside_the_atoms_per_formula_unit": 0.37}, "ground_state": {"method": "r²SCAN", "program": "our DFT code", "energy_above_hull_meV_per_atom": 63, "magnetic_order": "ferromagnetic"}, "notes_on_the_results": {"notes": ["The density has maxima away from the nuclei, whose 0.37 electrons per formula unit belong to no atom.", "The basins leave out 3% of the cell, where the density is under 0.001 electrons per bohr³ or belongs to no atom.", "The remaining notes are on the crystal's structure and ground state.", "DFT often gives a metal weak moments that the real one lacks, so this one's may not be real."]}, "run_times": {"this_property": ["Our DFT code, r²SCAN single point with Bader charges (18 atoms, 108 k-points, spin-polarised): 1.7 min on 16 vCPUs (Intel Xeon)."]}}